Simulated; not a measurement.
{"formula": "Sc4GeTe2Se", "space_group": "P2/m", "property": "relaxed structure and formation energy", "method": {"name": "r²SCAN", "program": "dft", "known_error": "On compounds other than oxides and halides in our tests, it missed measured formation enthalpies by 0.06 eV per atom and volumes by 1.6% on average. Its competing phases and elements may have used any of our builds. Put on one zero, their energies agreed within 0.13 meV per atom in nine of ten, but about one magnetic run in fifty ended in another state."}, "notes": ["A learned potential took the relaxation's first steps, and DFT finished it. No distortion of lower symmetry was looked for, except any that an order of spins or orbitals brings, so the crystal may be unstable against one.", "The values with spin–orbit coupling rest on a further run, with no atom moved. All the others leave it out.", "The hull is built from a list of measured and predicted phases of these elements, in the same method. Most of those were relaxed by a learned potential and then loosely by DFT, which in a few left the potential's cell as it was.", "In our tests the cohesive energies of 22 transition metals missed by 0.4 eV per atom on average, and a compound carries its elements' errors in proportion.", "The states at the Fermi level are averaged over about 0.1 eV.", "A label such as Sc1 counts that element's sites, in the structure's order.", "Our list of phases has no other structure of this formula, so none was compared."], "structure": {"cell": {"a": 6.93, "b": 3.997, "c": 7.057, "beta": 109.07}, "sites": [["Sc", "2m", 0.2521, 0, 0.7837], ["Sc", "2n", 0.2303, 0.5, 0.2165], ["Ge", "1a", 0, 0, 0], ["Te", "1f", 0, 0.5, 0.5], ["Te", "1g", 0.5, 0, 0.5], ["Se", "1e", 0.5, 0.5, 0]], "relaxed_in": "r²SCAN", "before_relaxation": {"source": "a calculated one from the Alexandria database", "space_group": "P2/m", "cell": {"a": 6.928, "b": 4.004, "c": 7.085, "beta": 109.13}, "sites": [["Sc", "2m", 0.2533, 0, 0.7842], ["Sc", "2n", 0.2316, 0.5, 0.2168], ["Ge", "1a", 0, 0, 0], ["Te", "1f", 0, 0.5, 0.5], ["Te", "1g", 0.5, 0, 0.5], ["Se", "1e", 0.5, 0.5, 0]]}}, "values": {"formation_energy_eV_per_atom": -1.407, "energy_above_hull_meV_per_atom": 6, "cohesive_energy_eV_per_atom": 4.79, "band_gap_eV": 0.0, "states_at_fermi_level_per_eV_per_atom": 0.44, "unenhanced_sommerfeld_coefficient_mJ_per_K2_per_mol_of_atoms": 1.04, "density_g_per_cm3": 5.27, "volume_Å3_per_atom": 23.09, "magnetic_order": "none", "formation_energy_with_spin_orbit_eV_per_atom": -1.402, "band_gap_with_spin_orbit_eV": 0.0, "states_at_fermi_level_with_spin_orbit_per_eV_per_atom": 0.44, "dimensions_of_bonding": 3, "is_polar": false, "nearest_neighbours_Å": {"Sc–Ge": 2.67, "Sc–Se": 2.75, "Sc–Te": 2.94}, "neighbours": {"Sc1": "1 Ge at 2.67 Å, 2 Se at 2.75 Å, 3 Te (2 at 2.96 and 1 at 3.03 Å) and 3 Sc (2 at 3.69 and 1 at 3.78 Å)", "Sc2": "2 Ge at 2.70 Å, 1 Se at 2.77 Å, 3 Te (1 at 2.94 and 2 at 3.01 Å) and 3 Sc (1 at 3.63 and 2 at 3.69 Å)", "Ge": "6 Sc (2 at 2.67 and 4 at 2.70 Å) [octahedron, angles 84 to 96°]", "Te1": "6 Sc (2 at 2.94 and 4 at 2.96 Å)", "Te2": "6 Sc (4 at 3.01 and 2 at 3.03 Å)", "Se": "6 Sc (4 at 2.75 and 2 at 2.77 Å)"}, "shortest_distances_of_other_pairs_Å": {"Ge–Ge": 4.0}, "lowest_mixture_of_other_formulas": [{"formula": "Sc3GeTe2", "space_group": "Fddd", "share_of_atoms": 0.562, "formation_energy_eV_per_atom": -1.263, "structure_is_from": "Alexandria"}, {"formula": "Sc2TeSe", "space_group": "P6_3/mmc", "share_of_atoms": 0.25, "formation_energy_eV_per_atom": -1.611, "structure_is_by_analogy": true}, {"formula": "Sc3GeSe2", "space_group": "Immm", "share_of_atoms": 0.188, "formation_energy_eV_per_atom": -1.603, "structure_is_from": "OQMD"}], "energy_above_that_mixture_meV_per_atom": 6}, "notes_on_the_results": {"notes": ["Through its 3 Te and 2 Se, Sc1 shares edges with 8 Sc, and corners with 9 Sc (Sc–Se/Te–Sc 83 to 180°). Through its 3 Te and 1 Se, Sc2 shares edges with 5 Sc, and corners with 10 Sc (Sc–Se/Te–Sc 83 to 180°). That count leaves out Ge.", "The formation energy is relative to hcp Sc (ferromagnetic in r²SCAN, unlike the real metal; the moments lower that metal by about 40 meV per Sc atom), diamond Ge, trigonal Te and trigonal Se.", "No lower state came from starting with parallel spins."]}, "run_times": {"relaxation_and_ground_state": ["The learned potential PET-MAD, first guess at the structure, which DFT may not use (8 atoms): 10 s on 4 vCPUs (Intel Xeon).", "r²SCAN single point, 4 runs (8 atoms): from 13 s (168 k-points, light settings) to 22 s (168 k-points, spin-polarised, light settings) on 4 vCPUs (AMD EPYC), summing to 71 s.", "r²SCAN single point (8 atoms, 480 k-points): 9 s on 16 vCPUs (AMD EPYC).", "r²SCAN relaxation (8 atoms, 224 k-points, 5 steps): 14 s on 16 vCPUs (AMD EPYC).", "r²SCAN single point with band energies (8 atoms, 240 k-points, bands at 324 k-points): 13 s on 16 vCPUs (AMD EPYC).", "r²SCAN single point with density of states (8 atoms, 96 k-points, 768-point k-mesh for the density of states): 9 s on 16 vCPUs (AMD EPYC).", "r²SCAN+SOC single point with density of states (8 atoms, 96 k-points, 768-point k-mesh for the density of states): 32 s on 16 vCPUs (AMD EPYC).", "Together these used 26 vCPU-minutes."]}}